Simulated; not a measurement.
{"formula": "C16H48Si8", "space_group": "P-1", "property": "Bader charges", "method": {"name": "r²SCAN+rVV10, with Bader's analysis of the density", "program": "our DFT code", "known_error": "In our tests on over 100 crystals, our DFT code's and VASP's mean charges of an element differed by 0.01 e in the median, and by about 0.3 e at most, in perchlorates, where our DFT code's match a calculation with all the electrons."}, "notes": ["Sites are numbered by element in the order of the structure's list, and are given only where an element's atoms differ by 0.05 e or more.", "A Bader charge is not an oxidation state: in a salt it's usually smaller, and in an alloy it also counts how the atoms share the space.", "Our own script averages the atoms' charges, and gives any maximum of the density on a bond between two like atoms of a non-metal or metalloid to those atoms.", "The remaining notes are on the crystal's structure and ground state.", "In a crystal of molecules, the gap in r²SCAN+rVV10 was typically 35 to 45% narrower than by G₀W₀ in our tests."], "caution": "The crystal's structure or ground state is in some doubt; see the notes after the results.", "structure": {"cell": {"a": 9.007, "b": 9.068, "c": 9.638, "alpha": 78.5, "beta": 80.63, "gamma": 66.67}, "sites": [["Si", "2i", 0.0372, 0.139, 0.0622], ["Si", "2i", 0.022, 0.8839, 0.1618], ["Si", "2i", 0.189, 0.1238, 0.6613], ["Si", "2i", 0.2693, 0.6837, 0.2321], ["C", "2i", 0.1262, 0.1536, 0.4778], ["C", "2i", 0.1121, 0.6804, 0.855], ["C", "2i", 0.2424, 0.3024, 0.6691], ["C", "2i", 0.2458, 0.1431, 0.0589], ["C", "2i", 0.2496, 0.4806, 0.2673], ["C", "2i", 0.3256, 0.7201, 0.3983], ["C", "2i", 0.3748, 0.9321, 0.6867], ["C", "2i", 0.4409, 0.68, 0.0912], ["H", "2i", 0.0259, 0.2706, 0.4579], ["H", "2i", 0.135, 0.4151, 0.6654], ["H", "2i", 0.0879, 0.0591, 0.4604], ["H", "2i", 0.0838, 0.6872, 0.7473], ["H", "2i", 0.1065, 0.5674, 0.917], ["H", "2i", 0.2445, 0.2644, 0.0153], ["H", "2i", 0.2988, 0.2878, 0.7655], ["H", "2i", 0.1607, 0.4745, 0.3579], ["H", "2i", 0.2268, 0.1567, 0.3981], ["H", "2i", 0.2852, 0.1126, 0.166], ["H", "2i", 0.2324, 0.7258, 0.4873], ["H", "2i", 0.328, 0.3166, 0.5778], ["H", "2i", 0.2366, 0.6738, 0.8487], ["H", "2i", 0.2106, 0.456, 0.1757], ["H", "2i", 0.3366, 0.0581, -0.0069], ["H", "2i", 0.3471, 0.8331, 0.3808], ["H", "2i", 0.3534, 0.8284, 0.6658], ["H", "2i", 0.4114, 0.9043, 0.7945], ["H", "2i", 0.4463, 0.417, 0.8749], ["H", "2i", 0.3656, 0.3825, 0.2918], ["H", "2i", 0.421, 0.6593, 0.9892], ["H", "2i", 0.4599, 0.7942, 0.074], ["H", "2i", 0.4383, 0.621, 0.4297], ["H", "2i", 0.4774, -0.0567, 0.6131]], "relaxed_in": "r²SCAN+rVV10", "starting_structure": "a calculated one from the Materials Project"}, "values": {"mean_charges_e": {"Si": 1.44, "C": -0.77, "H": 0.02}, "charges_of_unlike_sites_e": {"Si1": 1.48, "Si2": -0.21, "Si3": 2.23, "Si4": 2.24}, "mean_basin_volumes_Å3": {"Si": 13.5, "C": 14.4, "H": 7.4}}, "ground_state": {"method": "r²SCAN+rVV10", "program": "our DFT code", "energy_above_hull_meV_per_atom": 57, "magnetic_order": "none"}, "notes_on_the_results": {"notes": ["The remaining notes are on the crystal's structure and ground state.", "The crystal's relaxation moved far from the starting structure."]}, "run_times": {"this_property": ["Our DFT code, r²SCAN+rVV10 single point with Bader charges (72 atoms, 60 k-points): 57 s on 16 vCPUs (Intel Xeon)."]}}